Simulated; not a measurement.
{"property": "how strain changes a hop's barrier", "host": "wurtzite AlN", "formula": "AlN", "defect": "Zr on a site of Al paired with a vacancy of Al", "symbol": "Zr_Al–v_Al", "method": "Plane-wave PAW DFT, in a supercell of 160 sites with one k-point away from Γ, Gaussian smearing of 0.01 eV and no symmetry, at 0 K and without vibrations, dispersion or spin–orbit coupling. The starts are the lowest form and the highest saddle of the lowest path for long-range travel that a search with elastic bands had found in r²SCAN, without strain and with an older build. That path keeps the vacancy within 4.4 Å of the guest. r²SCAN relaxed the atoms to 0.005 eV/Å without strain, and to 0.01 at each strain of the series. The saddle, to twice those forces, came from a minimum-mode search that tested its curvature and order once but not its ends, and was mostly followed by relaxations across that mode and our own Newton steps along it. HSE06 and PBEsol each moved the atoms again, without strain. Each method has its own lattice and elastic constants, and its cutoff's middle is 570 eV in r²SCAN, 510 eV in HSE06 and 510 eV in PBEsol. Each relaxed cell was searched for lower electronic states. A strained one starts from the unstrained structure and magnetic order, so another form may come lower under strain. Dipoles come from the stress less the perfect supercell's, averaged over the defect's own symmetry. Charged formation energies have Kumagai and Oba's correction, with r²SCAN's static permittivity and its slope in the strain. Their dipoles take the band edge's own slope, in place of the program's estimated offset. A barrier is a plain difference of energies.", "known_error": "This kind missed its check against measurements. The main methods missed five measured migration volumes, all small, by 93% of their mean size on average. Only one was in a host with a gap, germanium, where r²SCAN has the right sign but over twice the size. No saddle's anisotropy was checked. A migration volume can depend on the supercell's size, mostly in oxides and Ge. In r²SCAN a larger supercell changed 13 of 77 migration volumes by over 10% and 0.5 Å³, with a median of 19% among those. Ten of them were among the 32 in oxides, and two among the five in Ge.", "definitions": "Strain and stress are positive in tension. The conventional cell's a lies along x and its b in the plane of x and y, and tensors are listed as xx, yy, zz, yz, xz and xy. The elastic dipole is minus the formation energy's slope in the strain, with the atoms' chemical potentials fixed. The relaxation volume is that energy's slope in the pressure, where 1 Å³ is 6.24 meV/GPa. It's the crystal's change of volume at a fixed number of sites. An atom's listed neighbours are only its nearest, and may leave out bonds that are over about a tenth longer. So these volumes and the series leave out the new site that a vacancy's atom may take elsewhere, which its formation volume and enthalpy would include. A charged defect's values depend on where its electrons go, and have the Fermi level tied to the valence band's top unless they name the conduction band. Where a strain splits either edge, dipoles and slopes take its mean. The barrier is the saddle's energy over the lowest form's, which needn't lie beside it, and leaves out the defect's formation. The migration dipole is the saddle's less the mean over the lowest form's orientations, and a positive migration volume means that pressure raises the barrier. Under biaxial strain the crystal is a film on the named plane with a free face, and under uniaxial stress a bar along the named direction with free sides, both by linear elasticity. Slopes are for the printed orientation under each equivalent plane or direction. The series takes at each sign the one that lowers the energy most, as if the defect could turn, and does so for the form and the saddle separately, so it gives the easiest copy of this hop, which needn't be enough for long-range travel. The barrier's slopes hold only while a strain splits the lowest form's orientations by less than kT.", "notes": ["Another saddle on the path lay within 0.15 eV of this one, and could become the highest under strain.", "This charge needn't be the stable one at a given Fermi level.", "The series changes the barrier by more than the margin at which the search met another form. No such rival was strained, so at the larger strains this needn't be the barrier to travel."], "host_crystal": {"space_group": "P6_3mc", "a_b_c_Å": {"r²SCAN": [3.107, 3.107, 4.979], "HSE06": [3.105, 3.105, 4.968], "PBEsol": [3.113, 3.113, 4.982]}, "volume_per_atom_Å3": {"r²SCAN": 10.41, "HSE06": 10.37, "PBEsol": 10.45}, "bulk_modulus_GPa": {"r²SCAN": 210, "HSE06": 212, "PBEsol": 200}, "elastic_constants_in_r²SCAN_GPa": {"C11": 407, "C12": 137, "C13": 105, "C33": 383, "C44": 123, "C66": 135}, "band_gap_eV": {"r²SCAN": 4.91, "HSE06": 5.62, "PBEsol": 4.11}, "gap_under_pressure_meV_per_GPa": {"r²SCAN": 42.1, "HSE06": 43.7, "PBEsol": 41.2}}, "lowest_form": {"charge": -2, "net_spin_μB": 0, "structure_in_r²SCAN": {"point_group_within_0.1_Å": "m", "in_words": "One Zr has 3 N at 1.93 to 2.08 Å, 1 N at 2.29 Å and 1 N at 2.48 Å, and lies 0.45 Å from a site of Al, which in the perfect crystal has 4 neighbours at a mean 1.89 Å. A site of Al, which in the perfect crystal has 4 neighbours at a mean 1.89 Å, is empty, with 4 N at 2.06 to 2.17 Å from its middle. The host's other largest moves are N by 0.34 Å.", "nearest_atoms_Å": ["Zr -0.73 0.43 1.03", "N 0.93 -0.54 1.14", "N -1.01 0.58 -1.44", "N -2.55 -0.56 0.81", "N -0.79 2.50 0.81", "N 2.45 0.58 -1.64", "N 0.73 -2.44 -1.64", "N -0.84 0.48 3.32"]}, "Bader_charges_and_volumes_in_r²SCAN": "Zr +2.32 e and 11.4 Å³; the perfect host's Al +2.50 e and 3.7 Å³; the perfect host's N -2.50 e and 17.1 Å³", "elastic_dipole_eV": {"r²SCAN": [28.5, 29.9, -11.4, -1.4, 2.4, 1.2], "HSE06": [28.8, 30.2, -11.2, -1.4, 2.4, 1.2], "PBEsol": [26.3, 27.6, -12.7, -1.2, 2.0, 1.2]}, "relaxation_volume_Å3": {"r²SCAN": 10.7, "HSE06": 10.7, "PBEsol": 9.5}, "relaxation_volume_with_the_Fermi_level_at_the_conduction_band_Å3": {"r²SCAN": -2.8, "HSE06": -3.3, "PBEsol": -3.7}}, "saddle": {"charge": -2, "net_spin_μB": 0, "structure_in_r²SCAN": {"point_group_within_0.1_Å": "1", "in_words": "One Zr has 4 N at 1.95 to 2.09 Å, and lies on a site of Al, which in the perfect crystal has 4 neighbours at a mean 1.89 Å. One Al lies between the sites, with 2 N at 1.74 to 1.83 Å and 1 Al at 2.52 Å. A site of Al, which in the perfect crystal has 4 neighbours at a mean 1.89 Å, is empty, with 3 N at 1.96 to 1.99 Å and 1 N at 2.25 Å from its middle. A site of Al, which in the perfect crystal has 4 neighbours at a mean 1.89 Å, is empty, with 1 N at 1.86 Å and 3 N at 2.02 to 2.20 Å from its middle. The host's other largest moves are N by 0.35 Å and N by 0.33 Å.", "nearest_atoms_Å": ["Al -0.69 0.78 -0.58", "Zr 1.74 -1.71 0.99", "N -1.43 -0.06 0.74", "N 0.38 1.04 -2.05", "N -2.80 0.99 -1.95", "N 0.14 2.70 0.26", "N 1.90 0.10 0.29", "N -1.31 -1.90 -2.08", "N 0.10 -2.78 0.40", "N 1.81 -1.78 3.07", "N 3.46 -2.75 0.42", "N 0.27 0.91 3.29", "Al 0.31 2.87 -1.56"]}, "Bader_charges_and_volumes_in_r²SCAN": "Zr +2.28 e and 11.6 Å³; Al +2.45 e and 4.7 Å³", "elastic_dipole_eV": {"r²SCAN": [27.0, 28.6, 0.5, -5.6, -7.1, -0.8], "HSE06": [27.4, 28.9, 0.3, -5.5, -7.2, -0.8], "PBEsol": [24.7, 26.3, -2.5, -5.2, -6.9, -0.9]}, "relaxation_volume_Å3": {"r²SCAN": 13.4, "HSE06": 13.4, "PBEsol": 11.9}, "relaxation_volume_with_the_Fermi_level_at_the_conduction_band_Å3": {"r²SCAN": -0.1, "HSE06": -0.6, "PBEsol": -1.3}}, "hop": {"largest_moves_between_its_ends": "Al by (1.4, 0.9, 1.5) Å", "barrier_eV": {"r²SCAN": 3.03, "HSE06": 3.04, "PBEsol": 2.81}, "migration_dipole_eV": {"r²SCAN": [-2.2, -0.6, 11.9, -5.6, -7.1, -0.8], "HSE06": [-2.0, -0.5, 11.6, -5.5, -7.2, -0.8], "PBEsol": [-2.2, -0.7, 10.2, -5.2, -6.9, -0.9]}, "migration_volume_Å3": {"r²SCAN": 2.8, "HSE06": 2.7, "PBEsol": 2.4}, "slopes_of_the_barrier": {"meV_per_%_of_biaxial_strain": {"(0 0 1)": {"r²SCAN": 93, "HSE06": 92, "PBEsol": 90}}, "meV_per_%_of_strain_under_uniaxial_stress": {"[1 0 0]": {"r²SCAN": 43, "HSE06": 43, "PBEsol": 42}, "[1 1 0]": {"r²SCAN": 37, "HSE06": 37, "PBEsol": 36}, "[0 1 0]": {"r²SCAN": 20, "HSE06": 18, "PBEsol": 17}}}, "classical_rates_with_an_assumed_prefactor_of_1e13_per_s": {"at_400_°C": {"log10_of_hops_per_s": {"r²SCAN": -9.7, "HSE06": -9.8, "PBEsol": -8.0}, "factor_at_1_GPa_of_pressure": {"r²SCAN": 0.74, "HSE06": 0.75, "PBEsol": 0.77}, "range_of_the_methods_in_decades": 1.7}, "at_1000_°C": {"log10_of_hops_per_s": {"r²SCAN": 1.0, "HSE06": 1.0, "PBEsol": 1.9}, "factor_at_1_GPa_of_pressure": {"r²SCAN": 0.85, "HSE06": 0.86, "PBEsol": 0.87}, "range_of_the_methods_in_decades": 0.9}}}, "agreement_of_the_methods": "Each of the defect's volumes and slopes has 3 methods. Of the 9 that aren't close to zero, they agree on every sign, and their range is a median 11% of the largest size.", "series_in_r²SCAN": {"hydrostatic_pressure": {"volume_change_%": [-1.5, 0.0, 1.5], "pressure_GPa": [3.24, 0.0, -3.05], "lowest_form": {"mean_distance_from_Zr_to_its_3_nearest_N_Å": [2.022, 2.028, 2.033], "mean_distance_from_an_empty_site_of_Al_to_its_neighbours_Å": [2.079, 2.103, 2.128]}, "saddle": {"mean_distance_from_Zr_to_its_4_nearest_N_Å": [2.037, 2.043, 2.049], "mean_distance_from_an_empty_site_of_Al_to_its_neighbours_less_any_that_has_left_its_site_Å": [2.015, 2.037, 2.057]}, "barrier_eV": [3.077, 3.027, 2.969]}, "biaxial_strain_on_(0 0 1)": {"strain_%": [-2.0, -1.0, 0.0, 1.0, 2.0], "stress_GPa": [-10.58, -5.08, 0.0, 4.68, 8.97], "volume_change_per_unit_strain": 1.45, "lowest_form": {"mean_distance_from_Zr_to_its_3_nearest_N_Å": [2.004, 2.016, 2.028, 2.04, 2.053], "mean_distance_from_an_empty_site_of_Al_to_its_neighbours_Å": [2.047, 2.075, 2.103, 2.132, 2.161]}, "saddle": {"mean_distance_from_Zr_to_its_4_nearest_N_Å": [2.035, 2.038, 2.043, 2.048, 2.055], "mean_distance_from_an_empty_site_of_Al_to_its_neighbours_less_any_that_has_left_its_site_Å": [1.988, 2.011, 2.037, 2.063, 2.09]}, "barrier_eV": [2.744, 2.909, 3.027, 3.096, 3.121]}, "uniaxial_stress_along_[1 0 0]_unless_another_is_named": {"strain_%": [-1.0, 0.0, 1.0], "stress_GPa": [-3.56, 0.0, 3.39], "volume_change_per_unit_strain": 0.52, "lowest_form": {"direction": ["[1 0 0]", null, "[1 1 0]"], "mean_distance_from_Zr_to_its_3_nearest_N_Å": [2.023, 2.028, 2.032], "mean_distance_from_an_empty_site_of_Al_to_its_neighbours_Å": [2.093, 2.103, 2.114]}, "saddle": {"direction": ["[1 0 0]", null, "[0 1 0]"], "mean_distance_from_Zr_to_its_4_nearest_N_Å": [2.041, 2.043, 2.044], "mean_distance_from_an_empty_site_of_Al_to_its_neighbours_less_any_that_has_left_its_site_Å": [2.026, 2.037, 2.045]}, "barrier_eV": [2.987, 3.027, 3.058]}}, "run_times": ["r²SCAN relaxation and search for lower states of the perfect supercell, in the DFT code (160 atoms): 79 s on 8 vCPUs (AMD EPYC).", "r²SCAN relaxation and search for lower states, in the DFT code (159 atoms): 214 s on 8 vCPUs (AMD EPYC).", "r²SCAN relaxations and searches for lower states under strain of the perfect supercell, in the DFT code, 5 runs (160 atoms): 119 to 241 s each on 8 vCPUs (AMD EPYC).", "r²SCAN relaxations and searches for lower states under strain, in the DFT code (159 atoms): 1,131 s on 8 vCPUs (AMD EPYC).", "r²SCAN saddle search and search for lower states, in the DFT code (159 atoms): 503 s on 8 vCPUs (AMD EPYC).", "r²SCAN saddle searches and searches for lower states under strain, in the DFT code (159 atoms): 1,154 s on 8 vCPUs (AMD EPYC).", "HSE06 relaxation and search for lower states of the perfect supercell, in the DFT code (160 atoms): 27 s on one H200.", "HSE06 relaxation and search for lower states, in the DFT code (159 atoms): 21 s on one H200.", "HSE06 saddle search and search for lower states, in the DFT code (159 atoms): 23 s on one H200.", "PBEsol relaxation and search for lower states of the perfect supercell, in the DFT code (160 atoms): 36 s on 8 vCPUs (AMD EPYC).", "PBEsol relaxation and search for lower states, in the DFT code (159 atoms): 54 s on 8 vCPUs (AMD EPYC).", "PBEsol saddle search and search for lower states, in the DFT code (159 atoms): 83 s on 8 vCPUs (AMD EPYC)."]}